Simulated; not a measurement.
{"formula": "SrS2", "space_group": "I4/mcm", "property": "point defect", "of": {"defect": "S vacancy"}, "method": {"name": "r²SCAN supercell at one k-point, searched from several starting structures in PBEsol, corrected for its size, and set against HSE06's band edges", "program": "VASP 6.6.1, with our DFT code for the band edges and the permittivity, and pydefect 0.10.1 for the correction", "known_error": "Seven anion vacancies' levels were 0.6 eV from measured ones on average; formation energies were 0.5 eV off for Schottky and Frenkel pairs, nearly all in halides, and a like calculation of neutral oxygen vacancies was 0.8 eV off."}, "notes": ["Charges from +2 to −2 were calculated, in a supercell of 48 atoms whose images lie 11.6 Å apart. There, at one mean-value k-point, away from Γ, VASP relaxed eight defect structures with PBEsol, and then, with r²SCAN, the best at each charge that the defect held. A relaxation stops, often at its first step in the second functional, once it is predicted to gain under 4 meV more in the first or 8 meV in the second, and that gain is counted. One that runs out of steps may have up to 50 meV left. The size correction (after Kumagai and Oba) uses a static permittivity of 9.2 to 9.5 by axis.", "The remaining notes are on the crystal's structure and ground state.", "The measured crystal that matches it was made under high pressure, and may be only metastable at normal pressure.", "The gap in r²SCAN is typically 20 to 30% too narrow, by our tests."], "caution": "Some of these results are doubtful; see the notes after them.", "values": {"host_band_gap_eV": 2.35, "stable_charges": null, "transition_levels": null, "formation_energy_with_fermi_level_at_valence_band_top_eV": {"0": 1.26}, "formation_energy_with_fermi_level_in_mid_gap_eV": 1.26, "growth_for_these_energies": {"favours_the_defect": "most", "chemical_potentials_from_elements_at_0_K_eV": {"S": 0.0}, "in_equilibrium_with": ["the phases into which the crystal would decompose, in its place", "elemental S"]}}, "structure": {"cell": {"a": 6.128, "c": 7.683}, "sites": [["Sr", "4a", 0, 0, 0.25], ["S", "8h", 0.1218, 0.6218, 0]], "relaxed_in": "r²SCAN", "starting_structure": "a measured one from the Crystallography Open Database"}, "ground_state": {"method": "r²SCAN", "program": "our DFT code", "energy_above_hull_meV_per_atom": 22, "magnetic_order": "none"}, "notes_on_the_results": {"notes": ["Aligned by the mean electrostatic potential, HSE06's valence-band top lies 0.40 eV below r²SCAN's, and its conduction-band bottom 0.27 eV above r²SCAN's, whose gap is 1.68 eV with the supercell's settings. Unless it is said below, a deep level stays put while those edges move, so its depth changes by that edge's shift.", "At a charge of 0, its nearest S (at first 2.11 Å away) moves about 0.5 Å inwards. At a charge of −2, its nearest S (at first 2.11 Å away) moves about 0.85 Å inwards.", "These energies put the crystal 22 meV per atom above its competing phases of other formulas, which is within the functional's error, so it is taken as level with them, which narrows the chemical potentials' range or fixes them.", "The following capture's numbers are only for information, and aren't settled, since the energy of one of its two charges isn't. At a charge of −2 the defect can capture a hole from the valence-band top, which frees 1.31 eV. The atoms then move, by 3.8 amu^½ Å in mass-weighted distance, and give 0.52 eV to phonons, so the emission peaks at 0.78 eV. Of that relaxation, 0.02 eV is the correction for the cell's size, mostly for the ions' polarisation beyond it. The motion and its forces are only those within the cell. By the forces that set off that motion, the phonons' mean energy is 23 meV, and so the Huang–Rhys factor is 23. That makes the band 0.26 eV wide at half its height in the cold, and 0.40 eV at 300 K. The two states' parabolas cross 0.29 eV up, which is the classical barrier to capture without light. Any error in HSE06's gap passes into these energies. This capture is at the level (−1/−2), 1.31 eV above the valence-band top and 1.04 eV below the conduction-band bottom. That isn't among the levels above, since the state at a charge of −1 misses being stable by 0.13 eV where it comes nearest. In that state, with one unpaired electron and 92% of the atoms' spin on two S, its nearest S (at first 2.11 Å away) moves about 0.65 Å inwards.", "At a charge of −2, but for the move of the conduction-band bottom to HSE06's, electrons are bound hardly more deeply than in the perfect crystal, if at all, and may lie on the host. So that charge isn't counted. A separate search, for the crystal's doping limits, found this defect lower, with a formation energy at the valence-band top of 6.17 eV at a charge of −3, 8.05 eV at −4 and 10.39 eV at −5. So which charges are stable isn't settled, nor is any level or energy that this undercuts. Whether a charge more negative than 0 is stable isn't known, since that turns on an energy that this method can't give.", "These numbers aren't settled, and are only for information. The charges that came out stable are 0 and −2. With the Fermi level at the valence-band top, the formation energy came out at 2.83 eV at a charge of −1 and 4.13 eV at −2. Counted from the valence-band top, the runs put the level (0/−2) at 1.43 eV.", "The remaining notes are on the crystal's structure and ground state.", "Only estimates put some other structures of this formula higher, so one may still be lower. They rest partly on a stored DFT result in ABINIT's r²SCAN, shifted by a fit to the scale of our DFT code's r²SCAN, and partly on a structure that a learned potential relaxed, and DFT didn't."]}, "run_times": {"this_property": ["Our DFT code, r²SCAN single point (6 atoms, 75 k-points): 6 s on 4 vCPUs (Intel Xeon Platinum 8259CL).", "Our DFT code, HSE06 single point with band energies (6 atoms, 75 k-points, bands at 4 k-points): 20 s on 16 vCPUs (Intel Xeon).", "Our DFT code, r²SCAN single point with band energies (6 atoms, 5×5×5 k-mesh, bands at 4 k-points): 7 s on 4 vCPUs (Intel Xeon).", "Our DFT code, r²SCAN DFPT Γ-point phonons, permittivity and Born charges with their ground state (6 atoms, 5×5×5 k-mesh, further k-points of its own for the field's response): 10 s on 16 vCPUs (AMD EPYC).", "pydefect, finite-size charge corrections, 11 runs: 2 to 3 s each on 4 vCPUs (AMD EPYC), summing to 30 s.", "Its runs, timed or not, include those on the perfect crystal, and any on an element, but not those behind its hull of competing phases."]}}